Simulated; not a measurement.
{"material": "an amorphous solid of 53.5% N, 46.5% Si by atoms, at 2.68 g/cm³", "nominal_atomic_percent": {"N": 53.5, "Si": 46.5}, "how_its_cells_were_made": "Learned potentials (NEPs) cooled 6 melts of about 101 atoms (starting temperature 4300 to 5100 K) at 7.7 to 30 K/ps, at the stated density. Of several coolings of each, the amorphous one of lowest energy was annealed by the learned potential PET-MAD. The amorphous ones were 4 from NEP89 and 2 from the NEP fitted to PBEsol. VASP, in r²SCAN+rVV10 without spin, then relaxed each glass's atoms at 0 K. Springs hindered gas molecules from forming while it was hot. The density is an input. So fast a quench leaves far more dangling bonds than a real film has, and the composition may really crystallise or unmix.", "cell": "Number 1 of 6. One cell's values scatter about the glass's.", "atoms_in_the_cell": {"N": 54, "Si": 47}, "structure": {"method": "A learned potential's quench, last relaxed in r²SCAN+rVV10 by our DFT code.", "cubic_cell_side_angstrom": 10.876, "positions_angstrom": {"N": [[8.02, 8.96, 3.79], [0.62, 7.82, 4.27], [2.66, 5.06, 10.14], [9.23, 7.83, 1.46], [8.58, 3.25, 3.9], [3.23, 6.42, 4.41], [4.79, 4.94, 2.46], [7.54, 7.86, 9.11], [1.82, 4.61, 2.79], [0.59, 5.89, 5.85], [3.63, 0.06, 0.86], [9.47, 6.17, 7.8], [0.77, 6.52, 0.7], [1.43, 6.76, 8.5], [6.01, 7.01, 3.92], [0.64, 9.45, 1.1], [7.31, 1.58, 7.33], [6.06, 9.83, 7.3], [3.27, 3.24, 8.59], [4.18, 9.07, 5.09], [0.45, 2.35, 4.47], [9.01, 3.52, 6.52], [8.68, 6.12, 4.89], [1.17, 2.4, 10.15], [5.29, 9.33, 10.26], [0.5, 4.2, 8.22], [10.11, 1.69, 8.14], [10.57, 3.79, 0.95], [4.0, 0.86, 3.78], [6.48, 0.93, 0.51], [3.29, 9.11, 7.82], [8.85, 10.01, 7.87], [2.03, 0.87, 8.16], [1.94, 2.02, 2.13], [4.94, 7.14, 9.14], [1.93, 10.72, 5.48], [7.63, 5.46, 2.33], [4.86, 0.88, 9.06], [6.47, 7.06, 0.86], [2.33, 9.56, 2.92], [10.76, 10.76, 9.87], [6.8, 4.97, 7.06], [2.73, 8.23, 10.66], [9.66, 0.9, 5.6], [4.45, 1.39, 6.64], [10.27, 5.52, 3.11], [9.04, 10.64, 1.6], [10.16, 8.11, 9.75], [7.62, 7.71, 6.39], [6.18, 2.75, 5.08], [4.92, 7.2, 6.53], [8.8, 5.74, 10.58], [3.33, 3.36, 4.38], [0.72, 9.33, 7.62]], "Si": [[9.15, 4.0, 10.56], [3.97, 8.52, 9.49], [7.0, 2.43, 3.52], [5.1, 0.13, 10.64], [6.17, 7.81, 10.19], [4.61, 7.35, 4.84], [7.12, 2.7, 0.5], [2.46, 9.55, 1.15], [7.51, 8.9, 7.65], [4.49, 2.12, 5.0], [1.77, 3.02, 3.56], [3.2, 10.26, 4.28], [10.66, 7.96, 0.54], [3.37, 4.93, 3.5], [0.51, 9.32, 3.31], [4.71, 8.89, 6.74], [0.6, 1.21, 9.07], [10.3, 9.51, 8.78], [5.35, 3.26, 1.93], [8.94, 0.77, 7.21], [6.03, 6.16, 2.39], [8.13, 6.05, 6.64], [5.13, 5.92, 7.73], [0.48, 5.14, 1.81], [1.83, 7.05, 5.3], [7.53, 7.68, 4.65], [0.65, 2.25, 0.9], [10.45, 6.45, 4.53], [7.19, 3.25, 6.53], [7.71, 0.89, 1.81], [9.7, 2.59, 5.11], [8.72, 4.91, 3.5], [8.13, 6.56, 1.09], [0.3, 5.76, 7.56], [8.98, 6.91, 9.3], [9.82, 3.38, 8.18], [3.58, 1.67, 8.16], [1.85, 8.01, 7.45], [5.82, 0.69, 7.58], [10.52, 0.06, 0.71], [0.35, 0.51, 4.74], [1.95, 6.61, 10.27], [1.82, 3.78, 9.3], [1.97, 10.42, 7.16], [4.29, 4.46, 9.42], [9.16, 9.16, 2.63], [3.6, 1.39, 2.09]]}}, "density": {"method": "It's an input.", "g_per_cm3": 2.68}, "pressure": {"method": "The static pressure at that density, in r²SCAN+rVV10 by our DFT code.", "known_error": "It was within 1.5 GPa of VASP's in 19 films. It depends on the quench, and isn't a prediction of a deposited film's stress.", "gpa": -8.6}, "thermal_conductivity": {"method": "Calculated by the harmonic theory of Allen and Feldman, in r²SCAN+rVV10 without spin, by our plane-wave PAW DFT code. That relaxed the cell's atoms again at its volume, to 0.003 eV/Å, and found its force constants by perturbation theory, at 500 eV and the k-point (¼, ¼, ¼). They were interpolated to 4×4×4 wavevectors, with the long-ranged forces of the Born charges. A mode's diffusivity sums its couplings to the others by the heat flux, and we gave that sum's delta function a Gaussian's standard deviation of 1.7 meV, which is four spacings of the lower half of the modes. The modes have Bose–Einstein statistics, and the structure is frozen at every temperature. Anharmonicity, the long free paths of sound waves, any electrons' heat and a film's interfaces are left out.", "known_error": "It failed its check, and can read far too low. For 17 films of silicon nitride, silicon and carbon at room temperature, it gave a median 0.7 of the measured value, and 0.4 to 1.0 for eight in ten. It told them apart no better than one constant does. Hydrogenated silicon came out at a third of the measured value, and a bulk diamond-like carbon at under a tenth. Three carbon films read 0.8 to 1.5 at room temperature, and 0.4 to 0.9 at 100 K.", "cautions": ["Some of these results are doubtful; see the notes after them."], "at_300_k_w_per_m_k": 1.3, "along_x_y_and_z_at_300_k_w_per_m_k": [1.4, 1.31, 1.2], "by_temperature_w_per_m_k": {"100 K": 0.499, "150 K": 0.799, "200 K": 1.02, "250 K": 1.18, "300 K": 1.3, "400 K": 1.46, "500 K": 1.55, "600 K": 1.61}, "notes_on_the_results": {"cautions": ["In this cell, halving or doubling the Gaussian changes the value at 100 K by 19%."]}}, "dielectric_response": {"method": "Perturbation theory in r²SCAN+rVV10 by our DFT code, on a shifted 2×2×2 mesh, with the ions' part from the harmonic modes at Γ. One soft mode can dominate that part in a cell.", "known_error": "These weren't checked against measurements, and defect levels in a quenched cell's gap can inflate them. In 16 cells the electronic constant was a median 7% above that of a method in VASP, and the static one 11%.", "electronic_dielectric_constant": 4.78, "static_dielectric_constant": 8.86, "mean_born_charges_e": {"N": -2.59, "Si": 2.97}}, "run_times": ["r²SCAN+rVV10 relaxation, perturbation theory with a field and Allen–Feldman sums in our DFT code (101 atoms): 718 s on 16 vCPUs (AMD EPYC)."]}